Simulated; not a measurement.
{"formula": "YNi6P4", "space_group": "P-6m2", "property": "relaxed structure and formation energy", "method": {"name": "r²SCAN", "program": "dft", "known_error": "On compounds other than oxides and halides in our tests, it missed measured formation enthalpies by 0.06 eV per atom and volumes by 1.6% on average. Its competing phases and elements may have used any of our builds. Put on one zero, their energies agreed within 0.13 meV per atom in nine of ten, but about one magnetic run in fifty ended in another state."}, "notes": ["A learned potential took the relaxation's first steps, and DFT finished it. No distortion of lower symmetry was looked for, except any that an order of spins or orbitals brings, so the crystal may be unstable against one.", "The hull is built from a list of measured and predicted phases of these elements, in the same method. Most of those were relaxed by a learned potential and then loosely by DFT, which in a few left the potential's cell as it was.", "In our tests the cohesive energies of 22 transition metals missed by 0.4 eV per atom on average, and a compound carries its elements' errors in proportion.", "The states at the Fermi level are averaged over about 0.1 eV.", "A label such as Ni1 counts that element's sites, in the structure's order.", "The formation energy is relative to hcp Y (ferromagnetic in r²SCAN, unlike the real metal; the moments lower that metal by about 40 meV per Y atom), ferromagnetic fcc Ni and black P (measured enthalpies usually start from red P or else from white P, which lies higher).", "Our list of phases has no other structure of this formula, so none was compared."], "structure": {"cell": {"a": 6.564, "c": 3.595}, "sites": [["Y", "1a", 0, 0, 0], ["Ni", "3j", 0.5368, 0.4632, 0], ["Ni", "3k", 0.2031, 0.7969, 0.5], ["P", "1c", "1/3", "2/3", 0], ["P", "3k", 0.8107, 0.1893, 0.5]], "relaxed_in": "r²SCAN", "before_relaxation": {"source": "a calculated one from the Alexandria database", "space_group": "P-6m2", "cell": {"a": 6.61, "c": 3.622}, "sites": [["Y", "1a", 0, 0, 0], ["Ni", "3j", 0.5364, 0.4636, 0], ["Ni", "3k", 0.2028, 0.7972, 0.5], ["P", "1c", "1/3", "2/3", 0], ["P", "3k", 0.8104, 0.1896, 0.5]]}}, "values": {"formation_energy_eV_per_atom": -0.715, "energy_above_hull_meV_per_atom": 72, "cohesive_energy_eV_per_atom": 4.86, "band_gap_eV": 0.0, "states_at_fermi_level_per_eV_per_atom": 0.37, "unenhanced_sommerfeld_coefficient_mJ_per_K2_per_mol_of_atoms": 0.86, "density_g_per_cm3": 6.99, "volume_Å3_per_atom": 12.19, "magnetic_order": "none", "dimensions_of_bonding": 3, "is_polar": false, "nearest_neighbours_Å": {"Ni–P": 2.23, "Y–P": 2.8}, "neighbours": {"Y": "6 P at 2.80 Å, 6 Ni at 2.93 Å and 2 Y at 3.59 Å [YP₆ trigonal prism; 6 more Ni at 3.31 Å]", "Ni1": "5 P (1 at 2.31 and 4 at 2.38 Å) and 6 Ni (2 at 2.56 and 4 at 2.71 Å)", "Ni2": "4 P (2 at 2.23 and 2 at 2.33 Å), 6 Ni (2 at 2.56 and 4 at 2.71 Å) and 2 Y at 2.93 Å [NiP₄ tetrahedron, angles 101 to 113°]", "P1": "9 Ni (3 at 2.31 and 6 at 2.33 Å)", "P2": "6 Ni (2 at 2.23 and 4 at 2.38 Å) and 2 Y at 2.80 Å"}, "lowest_mixture_of_other_formulas": [{"formula": "Y2Ni12P7", "space_group": "P-6", "share_of_atoms": 0.674, "formation_energy_eV_per_atom": -0.808, "structure_is_from": "the Materials Project"}, {"formula": "Ni5P4", "space_group": "P6_3mc", "share_of_atoms": 0.193, "formation_energy_eV_per_atom": -0.504, "structure_is_from": "the Materials Project"}, {"formula": "YNi2P2", "space_group": "I4/mmm", "share_of_atoms": 0.134, "formation_energy_eV_per_atom": -1.088, "structure_is_from": "the Materials Project"}], "energy_above_that_mixture_meV_per_atom": 72}, "notes_on_the_results": {"notes": ["Through its 6 P, Y shares faces with 2 Y, edges with 12 Ni, and corners with 12 Ni. Through its 5 P, Ni1 shares edges with 2 Y and 8 Ni, and corners with 4 Y and 12 Ni (Ni–P–Ni 120 to 136°). Through its 4 P, Ni2 shares edges with 2 Y and 6 Ni, and corners with 14 Ni (Ni–P–Ni 101 to 143°).", "No lower state came from starting with parallel spins."]}, "run_times": {"relaxation_and_ground_state": ["The learned potential PET-OMat, first guess at the structure, which DFT may not use (11 atoms): 10 s on 4 vCPUs (AMD EPYC).", "r²SCAN single point, 5 runs (11 atoms): from 7 s (270 k-points, light settings) to 15 s (896 k-points) on 4 vCPUs (AMD EPYC), summing to 55 s.", "r²SCAN relaxation (11 atoms, 360 k-points, 4 steps): 6 s on 16 vCPUs (Intel Xeon).", "r²SCAN single point with band energies (11 atoms, 396 k-points, bands at 148 k-points): 8 s on 16 vCPUs (AMD EPYC).", "Together these used 8.1 vCPU-minutes."]}}